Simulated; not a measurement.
{"formula": "MgP2O6", "space_group": "C2/c", "property": "point defect", "of": {"defect": "S on O's site", "site": ["O", "8f", 0.0759, 0.1072, 0.1517]}, "method": {"name": "DD-RSH-CAM supercell at one k-point, with the atoms held where r²SCAN left them after a search in PBEsol, and corrected for its size", "program": "VASP 6.6.1, with our DFT code for the band gap and the permittivities, and pydefect 0.10.1 for the correction", "known_error": "This sort of defect wasn't checked systematically, but donors' levels deeper than 0.1 eV were 0.4 eV from measured ones on average, and anion vacancies' 0.2 eV."}, "notes": ["An electron that might trap itself beside it wasn't sought. Only the nearest neighbours are listed, so longer bonds may be left out.", "The remaining notes are on the crystal's structure and ground state.", "The gap in r²SCAN is typically 20 to 30% too narrow, by our tests."], "caution": "Some of these results are doubtful; see the notes after them.", "values": {"host_band_gap_eV": 10.69, "stable_charges": null, "transition_levels": [{"charges": "+1/0", "above_valence_band_eV": 2.45, "below_conduction_band_eV": 8.24}, {"charges": "0/-2", "above_valence_band_eV": null, "below_conduction_band_eV": null}]}, "structure": {"cell": {"a": 11.749, "b": 8.261, "c": 9.982, "beta": 119.04}, "sites": [["Mg", "4c", 0.25, 0.25, 0], ["Mg", "4e", 0, 0.5526, 0.25], ["P", "8f", 0.0088, 0.2383, 0.4768], ["P", "8f", 0.1972, 0.0096, 0.6967], ["O", "8f", 0.0289, 0.3809, 0.4033], ["O", "8f", 0.0493, 0.2588, 0.9185], ["O", "8f", 0.0759, 0.1072, 0.1517], ["O", "8f", 0.1444, 0.146, 0.5665], ["O", "8f", 0.2016, 0.4191, 0.8246], ["O", "8f", 0.2333, 0.0795, 0.8474]], "relaxed_in": "r²SCAN", "starting_structure": "a calculated one from the Materials Project"}, "ground_state": {"method": "r²SCAN", "program": "our DFT code", "energy_above_hull_meV_per_atom": 0, "magnetic_order": "none"}, "notes_on_the_results": {"notes": ["Charges from +2 to −2 were calculated, in a supercell of 108 atoms whose images lie 10.0 Å apart. There, at one mean-value k-point, away from Γ, VASP relaxed 19 defect structures with PBEsol, and then, with r²SCAN, the best at each charge that the defect held. A relaxation stops, often at its first step in the second functional, once it is predicted to gain under 4 meV more in the first or 8 meV in the second, and that gain is counted. One that runs out of steps may have up to 50 meV left. The size correction (after Kumagai and Oba) uses a static permittivity of 4.6 to 6.0 by axis. Of three sites it is on the one that is lowest at a charge of 0, by 0.45 and 0.57 eV in PBEsol. Its other charges were started only there, and on another site its levels may differ. Of the six sites that O has, only three were calculated.", "VASP then ran DD-RSH-CAM on five of the defect's structures and on the perfect cell, with the atoms held. Those are the states that were stable in r²SCAN or might become so, and the hybrid hasn't tested any other charge. The valence-band top is the perfect cell's highest level, moved by r²SCAN's step from its k-point to the true top, and the gap of 10.7 eV is DD-RSH-CAM's by our DFT code. DD-RSH-CAM's share of exact exchange falls from 100% at short range to 40% at long range, which is the inverse of the crystal's electronic permittivity, and is half way between at 0.3 Å.", "The study in r²SCAN has these doubts. At a charge of −2, but for the move of the conduction-band bottom to HSE06's, electrons are bound hardly more deeply than in the perfect crystal, if at all, and may lie on the host. So that charge isn't counted. Whether a charge more negative than 0 is stable isn't known, since that turns on an energy that this method can't give. The hybrid ran only on its structures, so a level beside a charge of −2 isn't settled here either.", "As the Fermi level rises through the gap, the defect's charge seems to go from +1 to 0, then −2. (+1/0) lies 2.45 eV above the valence-band top and 8.24 eV below the conduction-band bottom. (0/−2) isn't settled, and came out 8.59 eV above the valence-band top and 2.10 eV below the conduction-band bottom. It takes more than one electron at once (negative U), and there the charge −1 lies 0.39 eV higher.", "Counting from the valence-band top, the study from r²SCAN's energies, in HSE06's gap of 7.7 eV, has (+1/0) at 0.93 eV; (0/−2) at 6.45 eV. That puts (+1/0) 6.81 eV and (0/−2) 1.29 eV below HSE06's conduction-band bottom. Not all of that study's levels are settled.", "At a charge of 0, it has 2 P at 2.04 to 2.07 Å, where O had 2 P at 1.60 Å, and lies 0.6 Å off the site. At a charge of +1, with one unpaired electron and 79% of the atoms' spin on one S, it has 2 P at 2.13 Å, where O had 2 P at 1.60 Å, and lies 0.6 Å off the site. At a charge of −2, it has 1 P at 1.90 Å, where O had 2 P at 1.60 Å (of which 1 P is now 3.16 Å away), and lies 0.6 Å off the site, and one P atom has moved 1.3 Å away from the defect's site.", "At a charge of −2, DD-RSH-CAM leaves a force of 1.3 eV/Å, net of any in the perfect cell, on an atom, so that state might gain up to some tenths of an eV by relaxing.", "In the study in r²SCAN, the last hole at a charge of +1 is bound hardly more deeply, if at all, than one that traps itself in the perfect crystal, which gains 1.04 eV with its self-interaction avoided. So it may belong or pass to the host, and that charge may not be stable. In our tests on nine oxides of Zn, Cd or main-group metals, DD-RSH-CAM's gap was always wider than the measured one, by 0.7 eV on average. So this gap may be too wide, and levels may lie nearer one edge or both than is given.", "Another form of this crystal is 2 meV per atom lower, so this one may be unstable to a distortion that this supercell can't hold."]}, "run_times": {"this_property": ["Our DFT code, r²SCAN DFPT permittivity and Born charges with their ground state (36 atoms, 30 k-points, further k-points of its own for the field's response): 28 s on 16 vCPUs (AMD EPYC).", "Our DFT code, RPA@r²SCAN dielectric matrix at one q-point with its ground state (36 atoms, 2 k-points, 1,767 empty bands, 150 eV screening cutoff): 60 s on 16 vCPUs (AMD EPYC).", "Our DFT code, DD-RSH-CAM single point (36 atoms, 16 k-points): 96 s on 16 vCPUs (AMD EPYC).", "Our DFT code, DD-RSH-CAM's screened stand-in single point with band energies (36 atoms, 16 k-points, bands at 1 k-point): 1.8 min on 16 vCPUs (AMD EPYC).", "Our DFT code, r²SCAN single point (36 atoms, 30 k-points): 37 s on 4 vCPUs (AMD EPYC).", "Our DFT code, HSE06 single point with band energies (36 atoms, 16 k-points, bands at 1 k-point): 1.8 min on 16 vCPUs (AMD EPYC).", "Our DFT code, r²SCAN single point with band energies (36 atoms, 48 k-points, bands at 4 k-points): 10 s on 16 vCPUs (AMD EPYC).", "Our DFT code, r²SCAN DFPT Γ-point phonons, permittivity and Born charges with their ground state (36 atoms, 30 k-points, further k-points of its own for the field's response): 94 s on 16 vCPUs (AMD EPYC).", "pydefect, finite-size charge corrections, 21 runs: 2 to 3 s each on 4 vCPUs, summing to 55 s.", "Its runs, timed or not, include those on the perfect crystal, and the semilocal search for the defect's structures."]}}